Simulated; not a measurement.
{"formula": "K2TeI6", "space_group": "P2_1/c", "property": "point defect", "of": {"defect": "interstitial K"}, "method": {"name": "r²SCAN+rVV10 supercell at one k-point, searched from several starting structures in PBEsol, corrected for its size, and set against HSE06's band edges", "program": "VASP 6.6.1, with our DFT code for the band edges and the permittivity, and pydefect 0.10.1 for the correction"}, "notes": ["Charges from +1 to −1 were calculated, in a supercell of 54 atoms whose images lie 11.4 Å apart. There, at one mean-value k-point, away from Γ, VASP relaxed seven defect structures with PBEsol, and then, with r²SCAN+rVV10, the best at each charge that the defect held. A relaxation stops, often at its first step in the second functional, once it is predicted to gain under 4 meV more in the first or 8 meV in the second, and that gain is counted. One that runs out of steps may have up to 50 meV left. The size correction (after Kumagai and Oba) uses a static permittivity of 8.2 to 8.8 by axis.", "Only its likeliest places were calculated, so a lower one may have been missed. Only the nearest neighbours are listed, so longer bonds may be left out.", "The remaining notes are on the crystal's structure and ground state.", "The gap of a halide in r²SCAN+rVV10 is typically 25 to 35% too narrow, by our tests.", "With spin–orbit coupling a gap in r²SCAN+rVV10 is usually too narrow, so it needn't be nearer the real one than the gap without."], "caution": "Some of these results are doubtful; see the notes after them.", "values": {"stable_charges": null, "transition_levels": null, "formation_energy_with_fermi_level_at_valence_band_top_eV": null, "formation_energy_with_fermi_level_in_mid_gap_eV": null}, "structure": {"cell": {"a": 7.889, "b": 8.269, "c": 13.759, "beta": 124.45}, "sites": [["K", "4e", 0.2818, 0.0854, 0.7532], ["Te", "2a", 0, 0, 0], ["I", "4e", 0.1636, 0.0047, 0.2533], ["I", "4e", 0.2307, 0.6976, 0.0382], ["I", "4e", 0.3529, 0.1968, 0.0466]], "relaxed_in": "r²SCAN+rVV10", "starting_structure": "a calculated one from the Materials Project"}, "ground_state": {"method": "r²SCAN+rVV10", "program": "our DFT code", "energy_above_hull_meV_per_atom": 0, "magnetic_order": "none"}, "notes_on_the_results": {"notes": ["The band edges are HSE06's, by our DFT code, 2.2 eV apart. Aligned by the mean electrostatic potential, HSE06's valence-band top lies 0.21 eV below r²SCAN+rVV10's, and its conduction-band bottom 0.15 eV above r²SCAN+rVV10's, whose gap is 1.81 eV with the supercell's settings. These values leave out spin–orbit coupling, which narrows the ground state's gap by 0.24 eV. Unless it is said below, a deep level stays put while those edges move, so its depth changes by that edge's shift.", "The defect's levels aren't settled, since at a charge of −1 the whole cell rearranged. Started from the same rearrangement, the perfect supercell gains nothing that matters in PBEsol, so the rearrangement is the defect's own, and reaches too far for this cell.", "The study goes on without counting those runs of the defect, so none of the numbers below is settled. That leaves no calculated state at a charge of −1, though one there may be stable. It may lie far lower, so any formation energy below may be far too high, and any charge beyond those that were calculated is a guess. As the Fermi level rises through the gap, the defect's charge goes from +1 to 0. (+1/0) lies 1.39 eV above the valence-band top and 0.78 eV below the conduction-band bottom: its electron traps itself on and around one Te (one with 6 I neighbours). That comes from the closed shell's own orbital, counted from the band edge, which avoids the self-interaction that spreads such a carrier. This level moves with that edge, so HSE06's shift is no part of its depth.", "At a charge of +1, it has 6 I at 3.26 to 3.66 Å and 1 K at 3.43 Å, and one K atom has moved 1.1 Å away from it. At a charge of 0 the defect has the trapped electron. 41% of its orbital is on one Te, with 45% in all on two I nearby. The Te's 6 bonds to I, of 2.90 to 3.06 Å, change by between −0.02 and +0.41 Å.", "Formation energy, not settled: 1.16 eV with the Fermi level in mid-gap (0.08 eV at the valence-band top and 1.47 eV at the conduction-band bottom), with a chemical potential, counted from the element at 0 K, of −3.15 eV for K, in equilibrium with elemental Te and solid KI from the Materials Project. By these energies the crystal can't form from I₂ at 1000 K and 1 bar (−1.06 eV for I), so the growth that needs the least of that gas is taken, whether or not it is the best.", "At a charge of 0 the defect can capture a hole from the valence-band top, which frees 1.39 eV. Its luminescence isn't settled, since its levels aren't, so these numbers are only for information. The atoms then move, by 8.8 amu^½ Å in mass-weighted distance, and give 0.61 eV to phonons, so the emission peaks at 0.78 eV. Of that relaxation, 0.10 eV is the correction for the cell's size, mostly for the ions' polarisation beyond it. The motion and its forces are only those within the cell. By the forces that set off that motion, the phonons' mean energy is 9 meV, and so the Huang–Rhys factor is 66. That makes the band 0.18 eV wide at half its height in the cold, and 0.42 eV at 300 K. The two states' parabolas cross 0.25 eV up, which is the classical barrier to capture without light. Any error in HSE06's gap passes into these energies.", "At a charge of −1 at least one starting structure didn't settle, or rearranged the whole cell, and is left out.", "These further numbers aren't settled. A state at a charge of −1 isn't counted, since the whole cell rearranged. If it is counted, then by r²SCAN+rVV10's own states, at +1, 0 and −1, without the trapped one, the uncounted state at a charge of −1 misses being stable by 0.02 eV.", "The remaining notes are on the crystal's structure and ground state.", "Only estimates put some other structures of this formula higher, so one may still be lower. They rest partly on a stored DFT result in our DFT code's r²SCAN, shifted by a fit to the scale of our DFT code's r²SCAN+rVV10, and partly on a structure that a learned potential relaxed, and DFT didn't.", "The ground state's band edges weren't searched for again with spin–orbit coupling, so its gap with that may be too wide."], "on_the_method": {"known_error": "This sort of defect wasn't checked systematically, but donors' levels deeper than 0.1 eV were 0.4 eV from measured ones on average, and anion vacancies' 0.6 eV; formation energies were 0.5 eV off for Schottky and Frenkel pairs, nearly all in halides, and a like calculation of neutral oxygen vacancies was 0.8 eV off."}}, "run_times": {"this_property": ["Our DFT code, r²SCAN single point (18 atoms, 18 k-points): 20 s on 4 vCPUs (AMD EPYC).", "Our DFT code, r²SCAN single point (18 atoms, 60 k-points): 16 s on 16 vCPUs (AMD EPYC).", "Our DFT code, r²SCAN single point with band energies, 6 runs (18 atoms): from 9 s (36 k-points, bands at 4 k-points) to 25 s (18 k-points, bands at 56 k-points) on 16 vCPUs (AMD EPYC), summing to 86 s.", "Our DFT code, HSE06 single point with band energies (18 atoms, 18 k-points, bands at 4 k-points): 3.4 min on 32 vCPUs (AMD EPYC).", "Our DFT code, r²SCAN DFPT Γ-point phonons, permittivity and Born charges with their ground state (18 atoms, 24 k-points, further k-points of its own for the field's response): 3.5 min on 16 vCPUs (Intel Xeon).", "pydefect, finite-size charge corrections, 14 runs: 2 to 4 s each on 4 vCPUs (AMD EPYC), summing to 36 s.", "Its runs, timed or not, include those on the perfect crystal, and any on an element, but not those behind its hull of competing phases."]}}